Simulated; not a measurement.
{"formula": "Au6ZnIn", "space_group": "P4/mmm", "property": "optical response and colour of a metal", "method": {"name": "r²SCAN", "program": "dft", "known_error": "In our tests on 21 metals, its reflectance near 633 nm missed the measured one by 4 percentage points in the median, but by 19 to 28 in copper, TiN and AuAl₂, and in an earlier test by 38 in VN."}, "notes": ["The spectrum is that of independent particles, without local fields or spin–orbit coupling. The free electrons' damping isn't calculated, but taken as 0.1 eV. The transitions between bands are smeared by 0.1 eV, and their lifetimes, which would smooth peaks and dips, are left out.", "A reflectance is a flat surface's at normal incidence, and the colour is that of its mirror reflection in daylight. They and ε are means over polarisations. The film is free-standing and has that mean ε, and the sunlight is AM1.5G. The sphere is far smaller than the wavelength, and a value for a range is a mean over photon energy.", "r²SCAN puts the filled d bands of Au too high, so any transitions from them begin too low, in a true metal by some tenths of an eV.", "The lowest plasmon is taken as the first energy at which ε₁ rises through zero with an ε₂ under 2, or under 5 if that zero is sharp."], "structure": {"cell": {"a": 4.113, "c": 8.296}, "sites": [["Au", "1a", 0, 0, 0], ["Au", "1b", 0, 0, 0.5], ["Au", "4i", 0, 0.5, 0.2393], ["Zn", "1c", 0.5, 0.5, 0], ["In", "1d", 0.5, 0.5, 0.5]], "relaxed_in": "r²SCAN", "starting_structure": "a calculated one from the Alexandria database"}, "values": {"unscreened_plasma_energy_of_free_electrons_eV": 8.31, "polarisation_of_plasmon_and_onset": "none, as they are those of the mean ε", "lowest_plasmon_eV": null, "interband_onset_eV": null, "reflectance_percent": {"450 nm": 55, "550 nm": 64, "633 nm": 71, "650 nm": 72}, "permittivity_at_633_nm": {"ε1": -11, "ε2": 10}, "interband_ε2": {"0.5 eV": 30, "0.75 eV": 9.5, "1 eV": 6.1, "1.25 eV": 4.3, "1.5 eV": 5.6, "2 eV": 9.2, "3 eV": 8.6, "5 eV": 4.9}, "plasmonic_quality_−ε1/ε2_at_633_nm": 1.1, "colour_CIELAB": {"L*": 84, "a*": 3, "b*": 8, "C*": 8}, "sunlight_absorbed_by_an_opaque_piece_percent": 22, "daylight_through_a_10_nm_film_percent": 37, "width_of_hyperbolic_range_eV": 0.0, "absorption_of_a_small_sphere_in_water_um2_per_um3": {"400 to 700 nm": 24, "700 to 1350 nm": 2.5}, "mean_interband_ε2_from_800_to_2500_nm": 8.4}, "ground_state": {"method": "r²SCAN", "program": "dft", "energy_above_hull_meV_per_atom": 32, "magnetic_order": "none"}, "notes_on_the_results": {"notes": ["The mean ε₁ first rises through zero at 5.47 eV, but with an ε₂ of 4.5 that is too damped to count as a plasmon. With such a loss a zero counts only if its width is under a fifth of its energy, and this one's width is 5.23 eV. The mean ε has no plasmon up to 23 eV.", "Up to 8 eV, the mean ε₂ of the transitions between bands has a local peak of 9.5 at 2.7 eV. It is already over 1 at 0.3 eV, the lowest energy that is looked at, so no onset is given.", "The absorption of a small sphere of it in water has no strong, clear peak between 0.5 and 5 eV, but rises to 81 μm² per μm³ by 5 eV. The sphere's plasmon needs ε₁ near −3.5 and a small ε₂.", "From 6.76 eV to 6.87 eV, ε₁ is negative for one polarisation and positive for another. But to count as hyperbolic it has to be larger in size than ε₂ in both, and no such range is 0.05 eV wide. Within that stretch it comes nearest at 6.80 eV, where ε is 0.12 + 4.8i across c and −0.12 + 5.0i along c."]}, "run_times": {"this_property": ["r²SCAN single point with independent-particle optics (8 atoms, 432 k-points, 114 bands, k·p interpolation between the k-points): 51 s on 4 vCPUs (AMD EPYC)."]}}